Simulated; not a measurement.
{"formula": "Ca3Mn5Cl16", "space_group": "Cm", "property": "magnetic ordering temperature, exchange couplings and magnons", "method": {"name": "r²SCAN+U+rVV10 (U = 1.7 eV on Mn) fit to collinear orders' energies, with a classical Monte Carlo", "program": "The DFT code and UppASD 6.0.2", "known_error": "On oxides and fluorides with a U it was mostly too low, and came within a quarter of the measured ordering temperature for 7 of 9 in our first test but only 1 of 11 in a second, where it gave 0.1 to 2 times the measured one, and it was far too high for a ferromagnetic iodide."}, "notes": ["The couplings are from the energies of collinear orders, with the relaxed crystal held. 23 runs were made, in cells of up to 48 atoms. The k-meshes have 8 to 18 points.", "In a ferrimagnet the Curie–Weiss temperature describes only the susceptibility far above the transition, and says little about the transition itself.", "The Curie–Weiss temperature is much rougher than an ordering temperature, and can have the wrong sign where couplings compete.", "A coupling's neighbours are the number of such pairs that an atom of its first site has, on average.", "With the same couplings, quantum spins S would have mean-field and Curie–Weiss temperatures (S + 1)/S times as large as these classical ones.", "With a U the couplings and magnons may still be too strong. Classical spins order too low, which can hide that in the temperature.", "An element's sites are numbered as they come in the structure.", "The remaining notes are on the crystal's structure and ground state.", "In our tests on five chlorides and bromides, the gap in r²SCAN with a U was up to 1.5 eV too narrow.", "r²SCAN+U+rVV10 can choose the wrong magnetic order, or give one to a crystal that really has none."], "caution": "Some of these results are doubtful; see the notes after them.", "values": {"curie_temperature_K": 24, "mean_field_temperature_K": 45, "curie_weiss_temperature_K": -28, "model_keeps_the_order": true, "magnon_bandwidth_meV": 6.2, "spin_wave_stiffness_meV_Å2": 53, "exchange_stiffness_pJ_per_m": 0.18, "mean_spins_with_what_they_induce_μB": {"Mn1": 5.0, "Mn2": 5.0, "Mn3": 5.0, "Mn4": 5.0}, "chief_couplings": [{"pair": "Mn3–Mn4", "distance_Å": 3.75, "neighbours": 2, "spins": "parallel", "J_meV": 1.08}, {"pair": "Mn1–Mn2", "distance_Å": 3.77, "neighbours": 1, "spins": "parallel", "J_meV": 0.97}, {"pair": "Mn4–Mn4", "distance_Å": 3.79, "neighbours": 1, "spins": "parallel", "J_meV": 0.9}, {"pair": "Mn4–Mn4", "distance_Å": 3.87, "neighbours": 1, "spins": "parallel", "J_meV": 0.99}, {"pair": "Mn4–Mn4", "distance_Å": 6.64, "neighbours": 2, "spins": "parallel", "J_meV": -0.23}, {"pair": "Mn2–Mn4", "distance_Å": 4.68, "neighbours": 2, "spins": "opposed", "J_meV": -4.01}, {"pair": "Mn2–Mn4", "distance_Å": 4.68, "neighbours": 2, "spins": "opposed", "J_meV": -3.16}, {"pair": "Mn1–Mn3", "distance_Å": 4.74, "neighbours": 2, "spins": "opposed", "J_meV": -4.04}, {"pair": "Mn1–Mn4", "distance_Å": 6.27, "neighbours": 2, "spins": "opposed", "J_meV": -0.28}]}, "structure": {"cell": {"a": 13.286, "b": 7.657, "c": 11.695, "beta": 91.01}, "sites": [["Ca", "2a", 0, 0, 0], ["Ca", "4b", 0.0837, 0.2514, 0.4994], ["Mn", "2a", 0.337, 0, 0.5021], ["Mn", "2a", 0.4986, 0, 0.7699], ["Mn", "2a", 0.8299, 0, 0.2636], ["Mn", "4b", 0.2524, 0.2525, 0.9993], ["Cl", "2a", 0.1789, 0, 0.1142], ["Cl", "2a", 0.1793, 0, 0.6199], ["Cl", "2a", 0.3357, 0, 0.8866], ["Cl", "2a", 0.4887, 0, 0.3748], ["Cl", "2a", 0.6544, 0, 0.6407], ["Cl", "2a", 0.6801, 0, 0.127], ["Cl", "2a", 0.8237, 0, 0.8793], ["Cl", "2a", 0.9967, 0, 0.3704], ["Cl", "4b", 0.0889, 0.258, 0.8805], ["Cl", "4b", 0.258, 0.2506, 0.3819], ["Cl", "4b", 0.4038, 0.2643, 0.1323], ["Cl", "4b", 0.4189, 0.2263, 0.6356]], "relaxed_in": "r²SCAN+U+rVV10 (U = 1.7 eV on Mn)", "starting_structure": "a calculated one from the Alexandria database"}, "ground_state": {"method": "r²SCAN+U+rVV10", "program": "dft", "energy_above_hull_meV_per_atom": 29, "magnetic_order": "ferrimagnetic"}, "notes_on_the_results": {"notes": ["They are fitted to E = −Σ J e·e over pairs of unit vectors, so a positive J favours parallel spins. There are 16 couplings, out to 7.2 Å, which take in those of longer bonds. Of the couplings, 7 are too small to tell from none, and taken as none. The fit misses the energies by 0.06 meV per spin, where those energies span 10 meV per spin. With only 7 of the couplings it misses by 0.14, so the others may be standing in for something else, and the results are rough.", "All of one atom's couplings add up to: Mn1 +9.61, Mn2 +15.3, Mn3 +10.2, Mn4 +9.96 meV. In such a sum each counts as positive where it favours this order. In the model, parallel spins lie 9.2 meV per spin above this order, with the structure held.", "In the model this order is stable against every small turn, so no spiral, canting or other order lies lower.", "The magnons are from linear spin-wave theory without anisotropy. Their stiffness is the geometric mean of three principal values that run from 31 to 81 meV Å²."]}, "run_times": {"this_property": ["r²SCAN+U+rVV10 single point, 23 runs (spin-polarised): from 13 s (24 atoms, 18 k-points) to 43 s (48 atoms, 9 k-points) on 16 vCPUs (Intel Xeon), summing to 11 min.", "UppASD, classical Heisenberg Monte Carlo temperature scan with the model's ground state and spin waves (5 spins and 15 couplings per cell, supercells of some thousands of spins): 16 s on 16 vCPUs (Intel Xeon).", "Together these used 2.9 vCPU-hours."]}}